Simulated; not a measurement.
{"series": "decomposition of an adsorbed fragment, as the reaction changes (crystal: 4H-SiC; face: (0001) with bilayer steps; cover of the other sites: H; site: two neighbouring atoms of a step's edge; other atom's group: nothing)", "what_changes": "the reaction", "about": "These values are gathered from the members' own records, and the series may have further members that aren't given here. A pair of members is compared in the methods that have both. The methods disagree on it if two put it in opposite orders, each by more than any stated margin, and it's otherwise too close to tell if one is within that margin. Signs are counted likewise. A percentage is null where the mean size is within the margin. Agreement between methods doesn't show that they're right.", "quantities": [{"quantity": "the barrier from the lowest earlier minimum on the surface to the saddle, in eV", "methods_and_checks": ["Plane-wave PAW DFT on slabs in the DFT code, with no zero-point terms. A learned potential proposed the structures, r²SCAN+rVV10 converged them, and any other method is a single point on those. This sort of step missed our check against measurements. Against a barrier that we estimated from the measured lifetime of SiH₃ on Si(001) and an assumed prefactor, with zero-point terms added and the lowest of our mechanisms, r²SCAN+rVV10 was 0.34 eV too low (36% of its size). On the same structures the error was 0.34 eV (37%) in HSE06-D3(BJ), 0.53 eV (56%) in rev-vdW-DF2, 0.40 eV (43%) in RPBE. RPBE has no dispersion term, so can put a state that dispersion binds, as it does a large adsorbed molecule, far too high. The methods' agreement is therefore also counted without it. A value “on a cluster” is a hybrid's on the slab, corrected to the named method on a cluster that is cut from it, and so isn't independent of that hybrid's."], "members": [{"member": "BH₂* → BH* + H*, at two neighbouring atoms of a step's edge (C–BH₂ and bare C)", "note": "Its own record lists a doubt.", "r²SCAN+rVV10": 0.89, "CCSD(T) on a cluster": 1.13, "HSE06-D3(BJ)": 0.87, "rev-vdW-DF2": 0.75, "RPBE": 0.75, "ωB97M-V": 1.17}, {"member": "CH₃* → CH₂* + H*, at two neighbouring atoms of a step's edge (C–CH₃ and bare C)", "r²SCAN+rVV10": 1.32, "CCSD(T) on a cluster": 1.47, "HSE06-D3(BJ)": 1.35, "rev-vdW-DF2": 1.2, "RPBE": 1.26, "ωB97M-V": 1.47}, {"member": "NH₂* → NH* + H*, at two neighbouring atoms of a step's edge (C–NH₂ and bare C)", "r²SCAN+rVV10": 1.2, "CCSD(T) on a cluster": 1.47, "HSE06-D3(BJ)": 1.3, "rev-vdW-DF2": 1.03, "RPBE": 1.07, "ωB97M-V on a cluster": 1.48}, {"member": "PH₂* → PH* + H*, at two neighbouring atoms of a step's edge (C–PH₂ and bare C)", "r²SCAN+rVV10": 0.56, "CCSD(T) on a cluster": 0.69, "HSE06-D3(BJ)": 0.54, "rev-vdW-DF2": 0.44, "RPBE": 0.49, "ωB97M-V": 0.72}, {"member": "SiH₃* → SiH₂* + H*, at two neighbouring atoms of a step's edge (C–SiH₃ and bare C)", "r²SCAN+rVV10": 0.71, "CCSD(T) on a cluster": 0.83, "HSE06-D3(BJ)": 0.66, "rev-vdW-DF2": 0.59, "RPBE": 0.64, "ωB97M-V": 0.84}], "agreement": {"margin": 0.03, "all methods but CCSD(T) on a cluster and RPBE and ωB97M-V on a cluster": {"on_each_member's_sign": {"agree": 5, "disagree": 0}, "on_each_pair's_order": {"agree": 10, "disagree": 0}}, "all methods": {"on_each_member's_sign": {"agree": 5, "disagree": 0}, "on_each_pair's_order": {"agree": 9, "disagree": 0, "too_close_to_tell": 1}}, "HSE06-D3(BJ) against r²SCAN+rVV10": {"on_each_member's_sign": {"agree": 5, "disagree": 0}, "on_each_pair's_order": {"agree": 10, "disagree": 0}, "mean_difference": 0.008, "mean_absolute_difference_as_percent_of_the_mean_size": 4.7, "mean_absolute_difference_in_changes_between_members_as_percent_of_their_mean_size": 17.4}, "rev-vdW-DF2 against r²SCAN+rVV10": {"on_each_member's_sign": {"agree": 5, "disagree": 0}, "on_each_pair's_order": {"agree": 10, "disagree": 0}, "mean_difference": -0.134, "mean_absolute_difference_as_percent_of_the_mean_size": 14.3, "mean_absolute_difference_in_changes_between_members_as_percent_of_their_mean_size": 6.0}, "ωB97M-V against r²SCAN+rVV10": {"on_each_member's_sign": {"agree": 4, "disagree": 0}, "on_each_pair's_order": {"agree": 6, "disagree": 0}, "mean_difference": 0.18, "mean_absolute_difference_as_percent_of_the_mean_size": 20.7, "mean_absolute_difference_in_changes_between_members_as_percent_of_their_mean_size": 18.7}, "CCSD(T) on a cluster against r²SCAN+rVV10": {"on_each_member's_sign": {"agree": 5, "disagree": 0}, "on_each_pair's_order": {"agree": 9, "disagree": 0, "too_close_to_tell": 1}, "mean_difference": 0.182, "mean_absolute_difference_as_percent_of_the_mean_size": 19.4, "mean_absolute_difference_in_changes_between_members_as_percent_of_their_mean_size": 20.4}, "RPBE against r²SCAN+rVV10": {"on_each_member's_sign": {"agree": 5, "disagree": 0}, "on_each_pair's_order": {"agree": 10, "disagree": 0}, "mean_difference": -0.094, "mean_absolute_difference_as_percent_of_the_mean_size": 10.0, "mean_absolute_difference_in_changes_between_members_as_percent_of_their_mean_size": 10.9}}}, {"quantity": "the largest rise on the whole way from the reactants to the products, any desorption included, in eV", "methods_and_checks": ["Plane-wave PAW DFT on slabs in the DFT code, with no zero-point terms. A learned potential proposed the structures, r²SCAN+rVV10 converged them, and any other method is a single point on those. This sort of step missed our check against measurements. Against a barrier that we estimated from the measured lifetime of SiH₃ on Si(001) and an assumed prefactor, with zero-point terms added and the lowest of our mechanisms, r²SCAN+rVV10 was 0.34 eV too low (36% of its size). On the same structures the error was 0.34 eV (37%) in HSE06-D3(BJ), 0.53 eV (56%) in rev-vdW-DF2, 0.40 eV (43%) in RPBE. RPBE has no dispersion term, so can put a state that dispersion binds, as it does a large adsorbed molecule, far too high. The methods' agreement is therefore also counted without it. A value “on a cluster” is a hybrid's on the slab, corrected to the named method on a cluster that is cut from it, and so isn't independent of that hybrid's."], "members": [{"member": "BH₂* → BH* + H*, at two neighbouring atoms of a step's edge (C–BH₂ and bare C)", "note": "Its own record lists a doubt.", "r²SCAN+rVV10": 0.89, "CCSD(T) on a cluster": 1.13, "HSE06-D3(BJ)": 0.87, "rev-vdW-DF2": 0.75, "RPBE": 0.75, "ωB97M-V": 1.17}, {"member": "CH₃* → CH₂* + H*, at two neighbouring atoms of a step's edge (C–CH₃ and bare C)", "r²SCAN+rVV10": 1.32, "CCSD(T) on a cluster": 1.47, "HSE06-D3(BJ)": 1.35, "rev-vdW-DF2": 1.2, "RPBE": 1.26, "ωB97M-V": 1.47}, {"member": "NH₂* → NH* + H*, at two neighbouring atoms of a step's edge (C–NH₂ and bare C)", "r²SCAN+rVV10": 1.2, "CCSD(T) on a cluster": 1.47, "HSE06-D3(BJ)": 1.3, "rev-vdW-DF2": 1.03, "RPBE": 1.07, "ωB97M-V on a cluster": 1.48}, {"member": "PH₂* → PH* + H*, at two neighbouring atoms of a step's edge (C–PH₂ and bare C)", "r²SCAN+rVV10": 0.56, "CCSD(T) on a cluster": 0.69, "HSE06-D3(BJ)": 0.54, "rev-vdW-DF2": 0.44, "RPBE": 0.49, "ωB97M-V": 0.72}, {"member": "SiH₃* → SiH₂* + H*, at two neighbouring atoms of a step's edge (C–SiH₃ and bare C)", "r²SCAN+rVV10": 0.71, "CCSD(T) on a cluster": 0.83, "HSE06-D3(BJ)": 0.66, "rev-vdW-DF2": 0.59, "RPBE": 0.64, "ωB97M-V": 0.84}], "agreement": {"margin": 0.03, "all methods but CCSD(T) on a cluster and RPBE and ωB97M-V on a cluster": {"on_each_member's_sign": {"agree": 5, "disagree": 0}, "on_each_pair's_order": {"agree": 10, "disagree": 0}}, "all methods": {"on_each_member's_sign": {"agree": 5, "disagree": 0}, "on_each_pair's_order": {"agree": 9, "disagree": 0, "too_close_to_tell": 1}}, "HSE06-D3(BJ) against r²SCAN+rVV10": {"on_each_member's_sign": {"agree": 5, "disagree": 0}, "on_each_pair's_order": {"agree": 10, "disagree": 0}, "mean_difference": 0.008, "mean_absolute_difference_as_percent_of_the_mean_size": 4.7, "mean_absolute_difference_in_changes_between_members_as_percent_of_their_mean_size": 17.4}, "rev-vdW-DF2 against r²SCAN+rVV10": {"on_each_member's_sign": {"agree": 5, "disagree": 0}, "on_each_pair's_order": {"agree": 10, "disagree": 0}, "mean_difference": -0.134, "mean_absolute_difference_as_percent_of_the_mean_size": 14.3, "mean_absolute_difference_in_changes_between_members_as_percent_of_their_mean_size": 6.0}, "ωB97M-V against r²SCAN+rVV10": {"on_each_member's_sign": {"agree": 4, "disagree": 0}, "on_each_pair's_order": {"agree": 6, "disagree": 0}, "mean_difference": 0.18, "mean_absolute_difference_as_percent_of_the_mean_size": 20.7, "mean_absolute_difference_in_changes_between_members_as_percent_of_their_mean_size": 18.7}, "CCSD(T) on a cluster against r²SCAN+rVV10": {"on_each_member's_sign": {"agree": 5, "disagree": 0}, "on_each_pair's_order": {"agree": 9, "disagree": 0, "too_close_to_tell": 1}, "mean_difference": 0.182, "mean_absolute_difference_as_percent_of_the_mean_size": 19.4, "mean_absolute_difference_in_changes_between_members_as_percent_of_their_mean_size": 20.4}, "RPBE against r²SCAN+rVV10": {"on_each_member's_sign": {"agree": 5, "disagree": 0}, "on_each_pair's_order": {"agree": 10, "disagree": 0}, "mean_difference": -0.094, "mean_absolute_difference_as_percent_of_the_mean_size": 10.0, "mean_absolute_difference_in_changes_between_members_as_percent_of_their_mean_size": 10.9}}}, {"quantity": "the reaction energy, in eV", "methods_and_checks": ["Plane-wave PAW DFT on slabs in the DFT code, with no zero-point terms. A learned potential proposed the structures, r²SCAN+rVV10 converged them, and any other method is a single point on those. This sort of step missed our check against measurements. Against a barrier that we estimated from the measured lifetime of SiH₃ on Si(001) and an assumed prefactor, with zero-point terms added and the lowest of our mechanisms, r²SCAN+rVV10 was 0.34 eV too low (36% of its size). On the same structures the error was 0.34 eV (37%) in HSE06-D3(BJ), 0.53 eV (56%) in rev-vdW-DF2, 0.40 eV (43%) in RPBE. RPBE has no dispersion term, so can put a state that dispersion binds, as it does a large adsorbed molecule, far too high. The methods' agreement is therefore also counted without it. A value “on a cluster” is a hybrid's on the slab, corrected to the named method on a cluster that is cut from it, and so isn't independent of that hybrid's."], "members": [{"member": "BH₂* → BH* + H*, at two neighbouring atoms of a step's edge (C–BH₂ and bare C)", "note": "Other bonds changed too, so its value isn't this step's."}, {"member": "CH₃* → CH₂* + H*, at two neighbouring atoms of a step's edge (C–CH₃ and bare C)", "r²SCAN+rVV10": -0.28, "CCSD(T) on a cluster": -0.29, "HSE06-D3(BJ)": -0.27, "rev-vdW-DF2": -0.24, "RPBE": -0.21, "ωB97M-V": -0.31}, {"member": "NH₂* → NH* + H*, at two neighbouring atoms of a step's edge (C–NH₂ and bare C)", "r²SCAN+rVV10": -0.36, "CCSD(T) on a cluster": -0.33, "HSE06-D3(BJ)": -0.33, "rev-vdW-DF2": -0.36, "RPBE": -0.36, "ωB97M-V on a cluster": -0.35}, {"member": "PH₂* → PH* + H*, at two neighbouring atoms of a step's edge (C–PH₂ and bare C)", "r²SCAN+rVV10": -1.05, "CCSD(T) on a cluster": -1.15, "HSE06-D3(BJ)": -1.09, "rev-vdW-DF2": -1.06, "RPBE": -1.04, "ωB97M-V": -1.13}, {"member": "SiH₃* → SiH₂* + H*, at two neighbouring atoms of a step's edge (C–SiH₃ and bare C)", "r²SCAN+rVV10": -0.75, "CCSD(T) on a cluster": -0.78, "HSE06-D3(BJ)": -0.81, "rev-vdW-DF2": -0.78, "RPBE": -0.72, "ωB97M-V": -0.74}], "agreement": {"margin": 0.03, "all methods but CCSD(T) on a cluster and RPBE and ωB97M-V on a cluster": {"on_each_member's_sign": {"agree": 4, "disagree": 0}, "on_each_pair's_order": {"agree": 6, "disagree": 0}}, "all methods": {"on_each_member's_sign": {"agree": 4, "disagree": 0}, "on_each_pair's_order": {"agree": 6, "disagree": 0}}, "HSE06-D3(BJ) against r²SCAN+rVV10": {"on_each_member's_sign": {"agree": 4, "disagree": 0}, "on_each_pair's_order": {"agree": 6, "disagree": 0}, "mean_difference": -0.015, "mean_absolute_difference_as_percent_of_the_mean_size": 5.7, "mean_absolute_difference_in_changes_between_members_as_percent_of_their_mean_size": 11.9}, "rev-vdW-DF2 against r²SCAN+rVV10": {"on_each_member's_sign": {"agree": 4, "disagree": 0}, "on_each_pair's_order": {"agree": 6, "disagree": 0}, "mean_difference": 0.0, "mean_absolute_difference_as_percent_of_the_mean_size": 3.3, "mean_absolute_difference_in_changes_between_members_as_percent_of_their_mean_size": 8.1}, "ωB97M-V against r²SCAN+rVV10": {"on_each_member's_sign": {"agree": 3, "disagree": 0}, "on_each_pair's_order": {"agree": 3, "disagree": 0}, "mean_difference": -0.0333, "mean_absolute_difference_as_percent_of_the_mean_size": 5.8, "mean_absolute_difference_in_changes_between_members_as_percent_of_their_mean_size": 11.7}, "CCSD(T) on a cluster against r²SCAN+rVV10": {"on_each_member's_sign": {"agree": 4, "disagree": 0}, "on_each_pair's_order": {"agree": 6, "disagree": 0}, "mean_difference": -0.0275, "mean_absolute_difference_as_percent_of_the_mean_size": 7.0, "mean_absolute_difference_in_changes_between_members_as_percent_of_their_mean_size": 15.2}, "RPBE against r²SCAN+rVV10": {"on_each_member's_sign": {"agree": 4, "disagree": 0}, "on_each_pair's_order": {"agree": 6, "disagree": 0}, "mean_difference": 0.0275, "mean_absolute_difference_as_percent_of_the_mean_size": 4.5, "mean_absolute_difference_in_changes_between_members_as_percent_of_their_mean_size": 8.5}}}]}